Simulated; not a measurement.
{"formula": "Nd3Ga3Ge2O10S3", "space_group": "P-62c", "property": "relaxed structure and ground state", "method": {"name": "SCAN", "program": "VASP 6.6.1", "in_general": "The crystal is relaxed with density functional theory in VASP, a plane-wave PAW code, using SCAN, a meta-GGA functional, with spin. DFT starts from a learned potential's guess (PET-MAD or PET-OMat) where that lies near the starting structure, and from the starting structure too where the guess goes far. A few collinear magnetic orders are tried wherever a moment survives, and the relaxation keeps the starting symmetry unless such an order lowers it. All this is at 0 K, for perfectly ordered crystals, without zero-point energy, spin–orbit coupling, a Hubbard U or long-range dispersion forces. VASP gives the energies, forces and stresses, and our own optimiser moves the atoms and the cell, with the stress corrected for the finite cutoff.", "caveats": ["Holding 4f in the core can leave false steps in formation energy against La and Lu, which keep it in the valence. We haven't measured them in SCAN. A frozen 4f shell overstates the lanthanides' contraction. In our r²SCAN tests against measured cells, insulators' volumes were typically 2% too large with Pr or Nd and 1 to 2% too small with Dy to Tm, against 0.5% too large with Y, La or Lu.", "The starting structure is from Yan et al., Dalton Transactions, 2025, doi:10.1039/d5dt01100k, with one misprinted coordinate corrected.", "Our PAW files hold the 4f electrons of Nd in the core, as those of a trivalent ion, so its 4f moments and levels are left out unless a method treats that shell by name."]}, "notes": ["Nd is calculated as trivalent, with its 4f electrons held in the core, so their moment and levels are left out.", "Holding 4f in the core can leave false steps in formation energy against La and Lu, which keep it in the valence. We haven't measured them in SCAN. A frozen 4f shell overstates the lanthanides' contraction. In our r²SCAN tests against measured cells, insulators' volumes were typically 2% too large with Pr or Nd and 1 to 2% too small with Dy to Tm, against 0.5% too large with Y, La or Lu."], "structure": {"cell": {"a": 10.049, "c": 7.343}, "sites": [["Nd", "6h", 0.0305, 0.3858, 0.25], ["Ga", "6g", 0.8095, 0, 0], ["Ge", "4f", "1/3", "2/3", 0.0059], ["O", "2c", "1/3", "2/3", 0.25], ["O", "6g", 0.1785, 0, 0], ["O", "12i", 0.1584, 0.503, 0.5373], ["S", "6h", 0.0205, 0.6914, 0.25]], "relaxed_in": "SCAN", "starting_structure": "a measured one, from a paper's table", "before_relaxation": {"space_group": "P-62c", "cell": {"a": 10.068, "c": 7.38}, "sites": [["Nd", "6h", 0.0252, 0.3821, 0.25], ["Ga", "6g", 0.8088, 0, 0], ["Ge", "4f", "1/3", "2/3", 0.0101], ["O", "2c", "1/3", "2/3", 0.25], ["O", "6g", 0.1778, 0, 0], ["O", "12i", 0.1594, 0.5029, 0.5357], ["S", "6h", 0.0183, 0.6896, 0.25]]}}, "values": {"volume_Å3_per_atom": 15.29, "density_g_per_cm3": 5.4, "formation_energy_eV_per_atom": -2.343, "band_gap_eV": 3.69, "magnetic_order_without_4f_moments": "none"}, "notes_on_the_results": {"notes": ["Relaxed Nd₃Ga₃Ge₂O₁₀S₃: space group P-62c, 42 atoms in the primitive cell, 15.29 Å³ per atom, 5.40 g/cm³", "Neighbours: Nd has 7 O at 2.33 to 2.94 Å and 2 S at 3.12 Å [1 more S at 3.87 Å]. Ga has 2 O at 1.86 Å (114° apart) and 2 S at 2.25 Å [GaO₂S₂ tetrahedron, angles 104 to 114°]. Ge has 4 O (3 at 1.73 and 1 at 1.79 Å) [GeO₄, with angles of 101 and 117°]. O1 has 2 Ge at 1.79 Å (180° apart) and 3 Nd at 2.94 Å. O2 has 2 Ga at 1.86 Å (126° apart) and 2 Nd at 2.68 Å. O3 has 1 Ge at 1.73 Å and 2 Nd at 2.33 and 2.44 Å. S has 2 Ga at 2.25 Å (109° apart) and 2 Nd at 3.12 Å. The shortest Ga–Ga distance is 3.32 Å, Nd–Ge 3.44 Å, Ge–Ge 3.59 Å, Nd–Ga 3.60 Å and Nd–Nd 3.71 Å.", "Formation energy: −2.343 eV per atom, from double hcp Nd (space group P6_3/mmc), α-Ga (space group Cmce), Ge (space group Fd-3m), O₂ molecules and orthorhombic S₈ (space group Fddd).", "Magnetism: no moments survive from a start with parallel spins. Nd's 4f moment is left out, since its 4f electrons are held in the core.", "Band gap (SCAN): 3.69 eV. Whether it is direct is left open, since the calculated cell is nearly 2 copies of a smaller one, whose bands it folds together."]}, "run_times": {"this_calculation": ["The learned potential PET-OMat, first guess at the structure, which DFT may not use (42 atoms): 10 s on 4 vCPUs (Intel Xeon).", "VASP, SCAN single point, 2 runs (42 atoms): 17 min (36 k-points) and 29 min (12 k-points, spin-polarised, light settings) on 16 vCPUs (AMD EPYC).", "The learned potential PET-OMat, finite-difference Hessian to precondition DFT's relaxation (42 atoms): 14 s on 4 vCPUs (AMD EPYC).", "VASP, SCAN relaxation (42 atoms, 12 k-points, 4 steps): 30 min on 16 vCPUs (AMD EPYC).", "VASP, SCAN single point with band energies (42 atoms, 3×3×3 k-mesh, bands at 37 k-points): 34 min on 16 vCPUs (Intel Xeon).", "Together these used 30 vCPU-hours."]}}